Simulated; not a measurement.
{"formula": "Li2C2N8·2H2O", "space_group": "P-1", "property": "refractive index and optical absorption", "method": {"name": "r²SCAN+rVV10 by independent particles, moved to HSE06's gap, without excitons, local fields, phonons or spin–orbit coupling", "program": "dft", "known_error": "In our tests on 54 crystals with direct gaps over 1.2 eV, it missed the refractive index measured below the gap by 3% on average, while Abbe numbers were about a quarter too high, and absorption near the edge was often only half the measured."}, "notes": ["Local fields would lower the index and the absorption most for light polarised perpendicular to its layers. In our tests on four layered semiconductors, that index less the one within the layers was 0.2 to 0.6 too high, so a large birefringence may be half the real one, and a small one many times too small or of the wrong sign.", "Coordinates of k are in the reciprocal axes of the conventional cell.", "The remaining notes are on the crystal's structure and ground state.", "The gap in r²SCAN+rVV10 is typically 20 to 30% too narrow, by our tests."], "structure": {"cell": {"a": 3.322, "b": 7.319, "c": 7.391, "alpha": 83.17, "beta": 87.87, "gamma": 80.76}, "sites": [["Li", "2i", 0.0634, 0.133, 0.2806], ["C", "2i", 0.0447, 0.5784, 0.4377], ["O", "2i", 0.4629, 0.7709, 0.8414], ["N", "2i", -0.0026, 0.7542, 0.4775], ["N", "2i", 0.1125, 0.8517, 0.3259], ["N", "2i", 0.1874, 0.5664, 0.2673], ["N", "2i", 0.2259, 0.7398, 0.2015], ["H", "2i", 0.4027, 0.7683, 0.9742], ["H", "2i", 0.4324, 0.3597, 0.1799]], "relaxed_in": "r²SCAN+rVV10", "starting_structure": "a calculated one from the Materials Cloud three-dimensional crystals database, as copied in the data set Massive Atomic Diversity"}, "values": {"refractive_index_at_long_wavelengths": 1.69, "electronic_permittivity": 2.86, "refractive_index_at_589_nm": 1.72, "refractive_index_at_589_nm_by_polarisation": {"at 21° from a": 1.46, "at 42° from c": 1.8, "at 44° from b": 1.87}, "birefringence_at_long_wavelengths": 0.376, "birefringence_at_589_nm": 0.409, "abbe_number": 34, "onset_of_direct_absorption_at_1_per_μm_eV": 5.77, "onset_above_band_gap_eV": 0.22, "onset_of_direct_absorption_at_10_per_μm_eV": 5.77, "direct_absorption_at_589_nm_per_μm": 0, "efficiency_of_an_ideal_solar_cell_0.5_μm_thick_by_direct_absorption_percent": 0.0}, "ground_state": {"method": "r²SCAN+rVV10", "program": "dft", "energy_above_hull_meV_per_atom": 181, "magnetic_order": "none"}, "notes_on_the_results": {"notes": ["Every transition is moved up by 0.95 eV, which makes the least direct gap 5.77 eV, as in HSE06. The band gap in HSE06 is 5.55 eV, and without phonons nothing is absorbed between the two.", "The transition across r²SCAN+rVV10's least direct gap, at a point near k = (0.47, 0.23, 0.5), is allowed: its Kane energy 2|p|²/m is 1.83 eV, as a mean over polarisations.", "The polarisations' onsets lie close together: their spread, from where one reaches 1 per μm to where all do, is 0.04 eV.", "Up to 13 eV, the mean ε₂, smoothed, has 5 peaks, of which the lowest in energy and the most prominent are 6.4 at 5.9 eV, 4.2 at 6.6 eV, 4.2 at 7.6 eV and 2.0 at 10.7 eV.", "The onsets share the error of HSE06's gap. In our tests on crystals other than halides to which it gave 4 to 6 eV, HSE06 missed 14 measured band gaps by 0.4 eV on average, nearly always too narrow, and 28 edges of absorption by as much, either way."]}, "run_times": {"this_property": ["HSE06 single point with band energies (18 atoms, 32 k-points, bands at 5 k-points): 14 s on 16 vCPUs (AMD EPYC).", "r²SCAN+rVV10 single point with independent-particle optics, 2 runs (18 atoms, 96 k-points): 12 s (1 k-point for the optics, 30 empty bands) and 48 s (44 empty bands) on 16 vCPUs (AMD EPYC).", "Together these used 20 vCPU-minutes."]}}